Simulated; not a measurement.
{"formula": "BaBPO5", "space_group": "P3_121", "property": "elastic stiffness", "method": {"name": "r²SCAN, from the stresses under strains of about 1% with the atoms relaxed, at 0 K", "program": "dft", "known_error": "In our tests of r²SCAN on semiconductors and insulators without moments, the bulk modulus was typically 6% from the measured one (167 crystals), and the shear modulus 4%, mostly too high (57)."}, "notes": ["The constants are the independent ones, in Voigt's notation, with x along a and y in the plane of a and b.", "The first three moduli are a polycrystal's, as Hill's means of Reuss's and Voigt's bounds, and they give the sound speeds and the Debye temperature. The hydrostatic bulk modulus is a single crystal's, in the limit of zero pressure. The minimum conductivity is Cahill's estimate of what vibrations alone would carry in the same solid fully disordered, at high temperature, and isn't the crystal's.", "An elastically stable crystal can still have unstable vibrations.", "The remaining notes are on the crystal's structure and ground state.", "The gap in r²SCAN is typically 20 to 30% too narrow, by our tests."], "structure": {"cell": {"a": 7.136, "c": 6.996}, "sites": [["Ba", "3a", 0.3939, 0, "1/3"], ["B", "3a", 0.9068, 0, "1/3"], ["P", "3b", 0.389, 0, "5/6"], ["O", "3b", 0.9596, 0, "5/6"], ["O", "6c", 0.1391, 0.3216, 0.0368], ["O", "6c", 0.1432, 0.5702, 0.2994]], "relaxed_in": "r²SCAN", "starting_structure": "a calculated one from the Materials Project"}, "values": {"bulk_modulus_GPa": 89.0, "shear_modulus_GPa": 46.7, "young_modulus_GPa": 119, "poisson_ratio": 0.28, "elastically_stable": true, "elastic_constants_GPa": {"C11": 147, "C12": 59.4, "C13": 40.4, "C33": 238, "C44": 36.5, "C14": 4.4}, "density_g_per_cm3": 4.18, "hydrostatic_bulk_modulus_GPa": 87.9, "bulk_modulus_bounds_GPa": [87.9, 90.2], "shear_modulus_bounds_GPa": [44.0, 49.4], "universal_anisotropy_index": 0.64, "bulk_over_shear_modulus": 1.91, "young_moduli_along_x_y_z_GPa": [119, 119, 222], "linear_compressibilities_along_x_y_z_per_TPa": [4.32, 4.32, 2.74], "longitudinal_sound_speed_km_per_s": 6.01, "transverse_sound_speed_km_per_s": 3.34, "mean_sound_speed_km_per_s": 3.72, "debye_temperature_K": 473, "minimum_lattice_thermal_conductivity_W_per_m_K": 1.3}, "ground_state": {"method": "r²SCAN", "program": "dft", "energy_above_hull_meV_per_atom": 0, "magnetic_order": "none"}, "run_times": {"this_property": ["r²SCAN relaxation in a fixed cell for the elastic constants, 5 runs (24 atoms, 80 k-points): from 12 s (1 step) to 34 s (6 steps) on 16 vCPUs (AMD EPYC), summing to 2.2 min."]}}